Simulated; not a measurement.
{"formula": "InAlTe3", "space_group": "Cc", "property": "point defect", "of": {"defect": "Mg on In's site"}, "method": {"name": "r²SCAN+rVV10 supercell at one k-point, searched from several starting structures in PBEsol, corrected for its size, and set against HSE06's band edges", "program": "VASP 6.6.1, with our DFT code for the band edges and the permittivity, and pydefect 0.10.1 for the correction", "known_error": "Twenty-four acceptors' levels were 0.26 eV from measured ones on average, and mostly too deep; formation energies were 0.5 eV off for Schottky and Frenkel pairs, nearly all in halides, and a like calculation of neutral oxygen vacancies was 0.8 eV off."}, "notes": ["Charges from +1 to −1 were calculated, in a supercell of 50 atoms whose images lie 11.8 Å apart. There, at one mean-value k-point, away from Γ, VASP relaxed eight defect structures with PBEsol, and then, with r²SCAN+rVV10, the best at each charge that the defect held. A relaxation stops, often at its first step in the second functional, once it is predicted to gain under 4 meV more in the first or 8 meV in the second, and that gain is counted. One that runs out of steps may have up to 50 meV left. The size correction (after Kumagai and Oba) uses a static permittivity of 10.4 to 13.3 by axis.", "Only the nearest neighbours are listed, so longer bonds may be left out.", "The remaining notes are on the crystal's structure and ground state.", "The gap in r²SCAN+rVV10 is typically 20 to 30% too narrow, by our tests.", "With spin–orbit coupling a gap in r²SCAN+rVV10 is usually too narrow, so it needn't be nearer the real one than the gap without."], "values": {"host_band_gap_eV": 1.6, "stable_charges": [0, -1], "transition_levels": [{"charges": "0/-1", "above_valence_band_eV": 0.06, "below_conduction_band_eV": 1.55, "kind": "shallow acceptor"}], "formation_energy_with_fermi_level_at_valence_band_top_eV": {"0": 0.98, "-1": 1.04}, "formation_energy_with_fermi_level_in_mid_gap_eV": 0.24, "growth_for_these_energies": {"favours_the_defect": "most", "chemical_potentials_from_elements_at_0_K_eV": {"Mg": -2.15, "In": -1.02}, "in_equilibrium_with": ["solid In₂Te₃ from our own calculations", "solid Al₂Te₅ from the Materials Project", "solid MgAl₂Te₄ (structure by analogy)"]}}, "structure": {"cell": {"a": 7.405, "b": 13.027, "c": 7.349, "beta": 106.73}, "sites": [["In", "4a", 0, 0.2481, 0], ["Al", "4a", 0.0296, 0.4167, 0.5079], ["Te", "4a", 0.3629, 0.0712, 0.6335], ["Te", "4a", 0.3873, 0.4259, 0.6466], ["Te", "4a", 0.4001, 0.2603, 0.0996]], "relaxed_in": "r²SCAN+rVV10", "starting_structure": "a calculated one, made by putting other elements into a structure from the Materials Project or the Crystallography Open Database and relaxing it with the learned potential PET-OMat"}, "ground_state": {"method": "r²SCAN+rVV10", "program": "our DFT code", "energy_above_hull_meV_per_atom": 0, "magnetic_order": "none"}, "notes_on_the_results": {"notes": ["Aligned by the mean electrostatic potential, HSE06's valence-band top lies 0.24 eV below r²SCAN+rVV10's, and its conduction-band bottom 0.17 eV above r²SCAN+rVV10's, whose gap is 1.20 eV with the supercell's settings. These values leave out spin–orbit coupling, which narrows the ground state's gap by 0.14 eV. Unless it is said below, a deep level stays put while those edges move, so its depth changes by that edge's shift.", "The level (0/−1) is shallow: no deeper state of its hole was found by a search that began in PBEsol, and a hydrogen-like model with a calculated band mass of 0.53 free-electron masses binds it by roughly 0.055 eV.", "At a charge of −1, it has 4 Te at 2.71 to 2.82 Å, where In had 4 Te at 2.74 to 2.85 Å.", "These further numbers aren't settled. A state at a charge of 0 isn't counted, since some of the charge is in a band. If it is counted, then by r²SCAN+rVV10's own states, at +1, 0 and −1, (0/−1) lies 0.04 eV above the valence-band top. A carrier in a wide orbital is counted from its band edge there, and moves with it from r²SCAN to HSE06. The energy of so spread a hole depends on the cell. At its one k-point, the perfect crystal's highest filled level lies 0.17 eV below the valence-band top.", "With the Fermi level less than 0.57 eV below the conduction-band bottom its energy is below zero, so it would form until it had pushed the Fermi level back."]}, "run_times": {"this_property": ["Our DFT code, r²SCAN single point, 2 runs (10 atoms): 8 s (3×3×3 k-mesh) and 29 s (5×5×5 k-mesh) on 4 vCPUs (Intel Xeon 6975P-C).", "Our DFT code, r²SCAN single point with band energies, 2 runs (10 atoms, 3×3×3 k-mesh): 10 s (bands at 26 k-points) and 93 s (bands at 79 k-points) on 4 vCPUs (AMD EPYC).", "Our DFT code, r²SCAN single point with band energies (10 atoms, 3×3×3 k-mesh, bands at 17 k-points): 6 s on 16 vCPUs (Intel Xeon).", "Our DFT code, HSE06 single point with band energies (10 atoms, 45 k-points, bands at 4 k-points): 2.6 min on 16 vCPUs (AMD EPYC).", "Our DFT code, r²SCAN single point with band energies (10 atoms, 4×4×4 k-mesh, bands at 4 k-points): 19 s on 4 vCPUs (AMD EPYC).", "Our DFT code, r²SCAN DFPT Γ-point phonons, permittivity and Born charges with their ground state (10 atoms, 45 k-points, 5×5×5 k-mesh for the density and further k-points of its own for the field's response): 2.6 min on 16 vCPUs (AMD EPYC).", "pydefect, finite-size charge corrections, 8 runs: 2 to 3 s each on 4 vCPUs (AMD EPYC), summing to 23 s.", "Its runs, timed or not, include those on the perfect crystal, and any on an element, but not those behind its hull of competing phases."]}}